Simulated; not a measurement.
{"material": "amorphous SiO₂/largely crystalline HfO₂ with an oxide layer of 75% Ta and 25% Li", "family": "dipole layers between amorphous silica and largely crystalline hafnia", "design": {"dopant": "Li", "codopant": "Ta", "share": 75}, "added_cations_1e14_per_cm2": {"Li": 1.81, "Ta": 5.44}, "method": "Learned potentials made this structure. NEP89 quenched the two films, and PET-MAD relaxed them, and then, with every mass set to 25 u, melted the middle of the stack at 5000 K, held it at 3200 K for 4.5 ps, cooled it to 1400 K in 9 ps and then to 100 K, and relaxed it. r²SCAN at 500 eV (PAW, Γ point, dipole correction) then relaxed it for up to 12 steps, towards 0.12 eV/Å. Atoms tagged 0 stayed where the potentials put them, and those tagged 2 moved as one body. The undoped stacks' and crystalline oxides' values were calculated beforehand in the DFT code, with the same PAW files. A threshold shift is the vacuum step of a blank, which is the same stack with a layer of HfO₂, less this stack's.", "check_against_measurements": "This method missed its check: for six elements, differences between mean shifts were 0.32 V off, where 0.25 was allowed and predicting no change gives 0.44. That supports a large change's direction, and not its size. The other quantities are unchecked. No measured shift was compared for Li.", "limits": "There is no silicon channel, gate metal or fixed charge, and the layer was put at the interface by hand. The potentials have no explicit long-range electrostatics. PET-MAD's energies favour large dipoles more than r²SCAN's do, so it probably exaggerates differences between layers. The slab's free faces can set its gap. The melt's height is fixed by an assumed volume for each oxide, which the added thickness mostly repeats.", "note": "This is one small glass. Its step scatters from glass to glass by 0.6 to 1.2 V, depending on the layer, so only the mean of many is a prediction. A state's shares are as the DFT code divides it among the atoms, and another division would give other shares.", "zero_of_the_shifts": "The blank only adds HfO₂ to HfO₂, which should shift nothing, yet its vacuum step lies 0.26 ± 0.05 V from that of the stack with no layer, for an unknown cause. So the zero of these shifts is unsure by about that much, and those from the blank were mostly more negative than the measured ones.", "threshold_shift_of_all_cells_V": {"mean": -0.517, "standard_error": 0.08, "cells": 126, "mean_from_the_stack_with_no_layer": -0.257}, "r2SCAN": {"vacuum_step_hafnia_less_silica_eV": 0.716, "slab_gap_eV": 2.966, "highest_filled_state_shares": {"O": 0.95, "Si": 0.0, "Hf": 0.05, "Li": 0.0, "Ta": 0.0}, "lowest_empty_state_shares": {"O": 0.34, "Si": 0.05, "Hf": 0.0, "Li": 0.0, "Ta": 0.61}, "threshold_shift_V": -1.682, "largest_force_left_eV_per_angstrom": 0.102, "dopants": {"Li": {"effective_coordination_number": 2.86, "oxygen_bond_angstrom": 1.902, "share_of_its_oxygens_on_Si": 0.83, "share_of_its_oxygens_on_Hf": 0.17}, "Ta": {"effective_coordination_number": 4.9, "oxygen_bond_angstrom": 1.923, "share_of_its_oxygens_on_Si": 0.48, "share_of_its_oxygens_on_Hf": 0.48}}, "Si_O_Si_bridges": 39, "oxygens_on_one_Si": 18, "O_O_bonds": 0}, "HSE06_on_that_structure": {"vacuum_step_hafnia_less_silica_eV": 0.673, "slab_gap_eV": 4.073}, "structure_from_the_learned_potentials": {"cell_angstrom": [10.5, 10.5, 29.0], "elements": "O Si Si Si O O O Si O O O O O O O Si O O Si Si O O Si O O Si O O Si O Si O Si O Si O O O Si O O O O O Si Si O O O Si O O O O Si O O Si O O O O O Si O Si O Si Si Si O O O O Hf O O O Hf Hf O Hf O Hf Hf O O Hf O O O O Hf O O O O Hf Hf O O O Hf O O Hf O O O O Hf O Hf Hf O O Hf Hf Hf O O O O O O O O O Hf O O Hf Hf Hf Hf O O O O Hf O O O O Li Ta O O Ta O O Li O O O Ta Ta O O O O O O O O Ta Ta O", "tags": "000101011001010100111011011100010111100000010000100101010111101011000101121212111112222212121112122222221121222112121211212212111121221211222111111111111111111111111111", "positions_angstrom": [[7.743, 0.365, 5.413], [9.655, 6.299, 8.031], [7.18, 1.645, 6.288], [8.522, 4.924, 12.285], [1.966, 5.513, 5.615], [2.76, 3.968, 9.542], [10.245, 7.582, 7.246], [2.061, 9.161, 10.159], [5.704, 9.277, 12.077], [6.762, 8.245, 5.218], [7.498, 1.3, 7.866], [7.136, 5.377, 11.666], [8.402, 5.485, 7.381], [8.97, 8.513, 11.339], [0.429, 5.288, 7.953], [9.262, 1.922, 11.941], [3.124, 0.401, 6.639], [3.268, 7.054, 7.377], [0.894, 5.824, 12.154], [3.337, 5.199, 10.447], [8.441, 5.062, 13.896], [9.973, 4.476, 5.661], [7.47, 5.39, 15.131], [5.426, 2.317, 13.074], [5.882, 6.712, 7.206], [7.811, 8.417, 15.19], [9.907, 5.41, 11.622], [7.223, 10.091, 9.981], [1.796, 0.036, 7.509], [5.55, 1.588, 6.088], [4.544, 6.226, 7.964], [3.604, 0.175, 12.961], [3.195, 3.532, 8.056], [9.175, 6.996, 9.386], [0.64, 1.9, 14.427], [1.366, 0.09, 10.724], [8.18, 0.782, 12.313], [1.057, 1.199, 8.404], [6.973, 10.341, 8.415], [4.412, 6.795, 5.079], [4.245, 4.676, 7.581], [9.366, 8.758, 5.227], [4.045, 2.17, 8.164], [4.193, 4.638, 11.665], [7.913, 9.271, 5.807], [8.308, 4.665, 5.984], [7.144, 5.593, 5.18], [2.264, 9.379, 8.555], [6.208, 2.92, 10.051], [2.872, 6.86, 5.799], [5.365, 10.351, 8.057], [4.314, 6.235, 9.582], [7.734, 9.245, 7.456], [3.324, 8.845, 11.077], [6.051, 6.814, 5.594], [9.735, 1.735, 10.363], [7.751, 3.126, 5.958], [9.833, 8.338, 10.003], [8.422, 3.282, 12.023], [0.891, 8.059, 10.302], [1.981, 5.88, 10.982], [1.903, 3.441, 7.044], [6.211, 8.479, 15.41], [0.908, 4.65, 6.521], [4.301, 3.288, 15.41], [4.124, 9.265, 12.447], [0.64, 10.018, 6.538], [0.274, 8.526, 6.047], [4.538, 0.976, 7.206], [0.212, 0.638, 9.67], [1.712, 7.989, 5.409], [9.855, 9.812, 9.253], [8.088, 6.81, 15.729], [2.156, 5.86, 22.1], [9.156, 6.946, 17.631], [10.13, 2.364, 21.893], [3.162, 2.899, 19.08], [2.157, 9.36, 22.103], [4.883, 2.117, 19.754], [1.407, 5.808, 19.482], [7.969, 8.836, 13.639], [5.16, 6.056, 19.748], [8.777, 0.228, 19.898], [3.623, 9.359, 23.5], [6.287, 0.616, 22.398], [7.402, 2.367, 22.101], [4.875, 5.865, 21.916], [6.287, 7.614, 22.399], [10.144, 5.396, 18.326], [4.918, 0.613, 23.873], [0.927, 0.664, 20.202], [7.733, 4.116, 23.917], [0.488, 3.955, 16.954], [5.877, 4.104, 20.125], [3.315, 6.377, 19.588], [7.4, 9.365, 22.103], [2.089, 2.552, 16.757], [3.623, 2.358, 23.5], [8.88, 2.364, 23.481], [10.172, 7.614, 23.848], [7.732, 0.617, 23.916], [10.128, 5.863, 21.893], [3.622, 5.859, 23.498], [4.874, 9.364, 21.917], [5.55, 2.691, 17.908], [10.387, 9.296, 19.611], [2.475, 7.608, 23.916], [0.813, 7.212, 13.01], [2.475, 4.109, 23.916], [4.918, 7.61, 23.873], [1.043, 0.609, 22.381], [6.15, 7.722, 20.265], [3.713, 3.802, 17.262], [1.043, 4.109, 22.378], [3.847, 0.513, 18.772], [2.474, 0.608, 23.921], [1.907, 1.259, 18.331], [8.88, 5.863, 23.481], [9.607, 2.035, 19.924], [0.172, 2.558, 18.361], [10.173, 4.111, 23.849], [8.684, 8.267, 19.122], [10.17, 0.614, 23.849], [4.918, 4.112, 23.874], [0.132, 0.05, 17.957], [4.876, 2.366, 21.917], [2.321, 10.225, 16.903], [4.761, 0.544, 15.529], [4.468, 9.929, 17.137], [0.886, 7.653, 20.272], [2.158, 2.358, 22.102], [7.073, 9.452, 19.67], [1.042, 7.61, 22.378], [8.879, 9.363, 23.481], [5.923, 3.717, 11.676], [7.402, 5.864, 22.101], [5.111, 5.211, 17.826], [8.147, 3.092, 19.053], [7.733, 7.614, 23.915], [6.287, 4.115, 22.399], [10.128, 9.364, 21.893], [7.466, 5.914, 18.484], [6.177, 0.674, 20.31], [0.07, 5.779, 15.848], [7.738, 2.553, 9.298], [1.383, 6.394, 14.701], [7.576, 4.266, 16.29], [10.417, 3.044, 15.252], [7.536, 9.584, 11.901], [8.998, 8.984, 16.134], [2.105, 5.018, 17.602], [1.982, 0.944, 12.361], [0.988, 4.143, 20.353], [1.39, 8.214, 15.287], [0.061, 1.821, 12.855], [6.925, 4.145, 18.124], [0.56, 9.539, 16.352], [4.044, 8.02, 16.683], [0.355, 8.073, 17.783], [2.216, 2.016, 14.017], [0.326, 0.426, 15.043], [6.222, 9.614, 17.967], [4.02, 8.086, 13.584], [5.95, 5.804, 14.762], [1.331, 4.883, 13.402], [4.135, 1.805, 14.307], [4.666, 7.224, 15.128], [3.191, 5.979, 15.159]]}, "structure_after_r2SCAN": {"cell_angstrom": [10.5, 10.5, 29.0], "elements": "O Si Si Si O O O Si O O O O O O O Si O O Si Si O O Si O O Si O O Si O Si O Si O Si O O O Si O O O O O Si Si O O O Si O O O O Si O O Si O O O O O Si O Si O Si Si Si O O O O Hf O O O Hf Hf O Hf O Hf Hf O O Hf O O O O Hf O O O O Hf Hf O O O Hf O O Hf O O O O Hf O Hf Hf O O Hf Hf Hf O O O O O O O O O Hf O O Hf Hf Hf Hf O O O O Hf O O O O Li Ta O O Ta O O Li O O O Ta Ta O O O O O O O O Ta Ta O", "tags": "000101011001010100111011011100010111100000010000100101010111101011000101121212111112222212121112122222221121222112121211212212111121221211222111111111111111111111111111", "positions_angstrom": [[7.743, 0.365, 5.413], [9.655, 6.299, 8.031], [7.18, 1.645, 6.288], [8.656, 5.098, 12.408], [1.966, 5.513, 5.615], [2.779, 4.001, 9.538], [10.245, 7.582, 7.246], [2.101, 9.226, 10.202], [5.766, 9.359, 12.14], [6.762, 8.245, 5.218], [7.498, 1.3, 7.866], [7.311, 5.536, 11.681], [8.402, 5.485, 7.381], [8.921, 8.518, 11.354], [0.429, 5.288, 7.953], [9.357, 2.068, 11.976], [3.124, 0.401, 6.639], [3.268, 7.054, 7.377], [1.101, 6.04, 12.26], [3.393, 5.222, 10.45], [8.452, 5.287, 13.998], [9.973, 4.476, 5.661], [7.572, 5.761, 15.248], [5.587, 2.58, 13.167], [5.882, 6.712, 7.206], [7.938, 8.773, 15.248], [10.086, 5.572, 11.844], [7.239, 10.154, 9.975], [1.796, 0.036, 7.509], [5.55, 1.588, 6.088], [4.544, 6.226, 7.964], [3.735, 0.422, 12.942], [3.195, 3.532, 8.056], [9.24, 7.008, 9.402], [0.711, 2.197, 14.468], [1.411, 0.168, 10.74], [8.264, 0.916, 12.254], [1.057, 1.199, 8.404], [6.973, 10.341, 8.415], [4.412, 6.795, 5.079], [4.245, 4.676, 7.581], [9.366, 8.758, 5.227], [4.045, 2.17, 8.164], [4.298, 4.65, 11.619], [7.913, 9.271, 5.807], [8.308, 4.665, 5.984], [7.144, 5.593, 5.18], [2.264, 9.379, 8.555], [6.412, 2.982, 10.116], [2.872, 6.86, 5.799], [5.365, 10.351, 8.057], [4.357, 6.258, 9.569], [7.734, 9.245, 7.456], [3.364, 8.969, 11.153], [6.051, 6.814, 5.594], [9.806, 1.842, 10.379], [7.751, 3.126, 5.958], [9.85, 8.363, 10.059], [8.562, 3.448, 12.142], [0.916, 8.133, 10.36], [2.077, 5.967, 10.983], [1.903, 3.441, 7.044], [6.349, 8.842, 15.498], [0.908, 4.65, 6.521], [4.348, 3.635, 15.456], [4.178, 9.459, 12.52], [0.64, 10.018, 6.538], [0.274, 8.526, 6.047], [4.538, 0.976, 7.206], [0.238, 0.684, 9.706], [1.712, 7.989, 5.409], [9.866, 9.854, 9.32], [8.259, 7.183, 15.761], [2.101, 6.511, 22.19], [9.04, 7.561, 17.794], [10.074, 3.016, 21.983], [3.128, 3.493, 19.09], [2.102, 10.012, 22.193], [4.821, 2.759, 19.854], [1.305, 6.4, 19.485], [8.105, 9.115, 13.685], [5.094, 6.696, 19.825], [8.778, 0.908, 19.964], [3.568, 10.01, 23.59], [6.232, 1.268, 22.488], [7.348, 3.019, 22.191], [4.82, 6.517, 22.006], [6.232, 8.266, 22.489], [10.067, 5.957, 18.248], [4.863, 1.264, 23.963], [0.915, 1.318, 20.279], [7.678, 4.768, 24.007], [0.462, 4.428, 16.918], [5.816, 4.745, 20.209], [3.236, 6.909, 19.634], [7.345, 10.017, 22.193], [2.103, 3.074, 16.772], [3.568, 3.01, 23.59], [8.825, 3.016, 23.571], [10.117, 8.266, 23.938], [7.676, 1.269, 24.006], [10.073, 6.515, 21.983], [3.567, 6.511, 23.588], [4.82, 10.016, 22.007], [5.545, 3.314, 18.01], [10.374, 9.93, 19.75], [2.42, 8.26, 24.007], [1.033, 7.495, 12.999], [2.42, 4.761, 24.006], [4.863, 8.262, 23.964], [0.988, 1.261, 22.471], [6.08, 8.379, 20.334], [3.705, 4.404, 17.258], [0.988, 4.761, 22.468], [3.845, 1.11, 18.847], [2.419, 1.26, 24.011], [1.908, 1.824, 18.369], [8.825, 6.515, 23.571], [9.653, 2.715, 20.009], [0.137, 3.078, 18.35], [10.118, 4.762, 23.939], [8.676, 8.902, 19.275], [10.115, 1.266, 23.939], [4.863, 4.764, 23.964], [0.213, 0.522, 18.034], [4.821, 3.018, 22.007], [2.382, 10.71, 16.971], [4.843, 0.912, 15.592], [4.501, 10.46, 17.282], [0.853, 8.263, 20.354], [2.102, 3.01, 22.192], [7.068, 10.114, 19.796], [0.987, 8.262, 22.468], [8.824, 10.015, 23.571], [6.099, 3.87, 11.691], [7.347, 6.516, 22.192], [5.086, 5.805, 17.882], [8.138, 3.774, 19.257], [7.678, 8.265, 24.005], [6.232, 4.766, 22.489], [10.073, 10.016, 21.983], [7.368, 6.565, 18.572], [6.128, 1.32, 20.391], [0.24, 6.129, 15.682], [7.879, 2.428, 9.372], [1.627, 6.805, 14.751], [7.69, 4.725, 16.482], [10.494, 3.406, 15.2], [7.584, 9.706, 11.924], [9.037, 9.391, 16.25], [2.028, 5.502, 17.671], [2.068, 1.114, 12.428], [0.856, 4.749, 20.395], [1.523, 8.622, 15.364], [0.171, 1.989, 12.87], [6.904, 4.737, 18.277], [0.679, 9.924, 16.481], [4.175, 8.525, 16.845], [0.364, 8.522, 17.872], [2.297, 2.253, 14.064], [0.342, 0.768, 15.139], [6.28, 10.231, 18.056], [4.039, 8.359, 13.746], [6.054, 6.196, 14.917], [1.719, 5.221, 13.506], [4.227, 2.16, 14.37], [4.79, 7.628, 15.34], [3.365, 6.307, 15.479]]}, "run_times": ["melt and quench of 2 cells with the learned potential PET-MAD, 64 runs (168 atoms): 2,199 to 11,601 s each on 4 vCPUs (AMD EPYC, Intel Xeon).", "r²SCAN relaxation, 127 runs (168 atoms): 124 to 690 s each on 16 vCPUs (AMD EPYC, Intel Xeon).", "HSE06 single point, 4 runs (168 atoms): 436 to 1,161 s each on 16 vCPUs (AMD EPYC, Intel Xeon)."]}